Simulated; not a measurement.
{"material": "amorphous Si₄O₅N₂", "defect": "interstitial Cl", "method": "These results are calculated by density functional theory, in the hybrid HSE06 unless a key names another functional. The film is modelled by 6 periodic cells, with no surface, which were chosen from 32 for a low energy, a wide gap and few dangling bonds. First learned NEP potentials quenched them from the melt at about 4 K/ps and a chosen density, with springs against gas molecules, and the learned PET-MAD-S 1.6 annealed those. r²SCAN then aged each by keeping whichever of over 100 local disturbances lowered it, and r²SCAN+rVV10 relaxed it to zero stress. Plain r²SCAN then relaxed its atoms once more. Each site is a random hollow of a cell. The film only relaxes about the defect, and isn't melted or annealed with it, so an impurity that was there during growth may be bonded otherwise. The search can move the defect by a bond or more, and to another place at each charge. Our plane-wave PAW DFT code relaxed each charge at fixed volume and spin, first in r²SCAN (500 eV) from distorted starts and from the neighbouring charges' structures, and then in HSE06 (450 eV) from the best of those, at the k-point (¼, ¼, ¼), with Γ too for the band edges. Spin–orbit coupling and zero-point motion are left out. Charged cells have Kumagai and Oba's correction, and vertical levels that of Gake et al., both in our own code, with the film's dielectric constants from perturbation theory in r²SCAN, at Γ in one to three of its cells.", "known_error": "In our tests, mostly on vacancies, H and main-group guests in oxides and nitrides, a site's thermodynamic level in HSE06 moved by 0.05 eV in VASP at the same structures (root mean square), by 0.2 in a cell four times as large, and by 0.2 with 60% more starts, which moved a mean of six sites by 0.1. Most hardly moved, and a few by 1 eV or more. Those starts moved HSE06's vertical levels by 0.4 eV, and formation energies in both HSE06 and r²SCAN by 0.2, apart from two sites in Si₃N₄. Where we compared them, HSE06's gaps of such cells lay from about 1.5 eV under measured ones (SiO₂ and AlN) to about 1 over (Nb₂O₅), so whether a level near an edge is in a real film's gap isn't settled.", "check_against_measurements": "We found no measured level of an identified defect in an amorphous nitride. In HSE06, eleven vertical levels in amorphous oxides were 0.9 eV from measured absorption, photoemission and detrapping energies (root mean square), which misses our bar of 0.6, though an absorption also has the attraction that these leave out. The error in a change was 1.2 eV, against 2.1 for predicting none. HSE06's thermodynamic levels in two silicate glasses failed against redox potentials in melts: under 80% of pairs were in order, and changes were worse than predicting none. A melt compensates each charge and these cells don't, and the errors follow the defect's charge, by about 1 eV for each unit.", "warnings": ["Some of these results are doubtful; see the notes after them."], "definitions": "A level is the Fermi level at which two relaxed charges are equal in energy, whatever barrier lies between them. A vertical level keeps the atoms of its first charge, and has no attraction between electron and hole. Each method's edges are its own highest filled and lowest empty levels of the same cell with nothing added. They can be tail states, and they and the film's own traps can lie on the miscoordinated atoms that a fast quench leaves. U is the level at which a charge gains an electron less that at which it loses one. It is given only at sites where every carrier is on or beside the defect, so its mean needn't be the difference of the mean levels. A carrier counts as spread if under about half of it lies in a sphere of 15 atoms' volume. So small a cell can't hold a shallow, hydrogen-like state. A state with no unpaired electron is spin-restricted. Each method has its own state of each charge, which is the lowest that it found, except that one with a spread carrier has to be 0.7 eV lower to count, and one with a carrier trapped elsewhere 0.5 eV. Charges that weren't tried can be lower, as the film itself can trap further carriers. A bond is any contact within 0.45 Å of the covalent radii's sum that no third atom bridges at over 80°. Formation energies have the Fermi level at the method's own valence edge, and exchange atoms with Cl₂ molecules. They leave out what the glass itself gained, where undoing the defect shows a gain. An atom's spin or share is that in its Voronoi cell.", "charges_tried": ["+1", "0", "−1"], "site": "3 of 6", "place_angstrom": [6.73, 2.83, 4.47], "the_host_cells_atoms_by_number_of_bonds_in_r2scan": {"N": {"2": 1, "3": 19}, "O": {"2": 49, "3": 1}, "Si": {"4": 40}}, "structure_before_relaxing_made_from_the_r2scan_host": {"lattice_angstrom": [[11.6, 0.267, -0.137], [0.267, 11.379, 0.111], [-0.137, 0.111, 11.269]], "positions_angstrom": {"N1": [10.66, 8.31, 9.76], "N2": [6.32, 10.65, 8.86], "N3": [9.03, 11.58, 1.66], "N4": [0.38, 2.73, 5.43], "N5": [5.75, 4.04, 0.46], "N6": [9.39, 2.13, 3.01], "N7": [0.46, 5.58, 5.05], "N8": [8.71, 9.1, 3.46], "N9": [8.63, 5.84, 7.69], "N10": [0.14, 0.65, 1.58], "N11": [6.67, 2.21, 2.33], "N12": [10.75, 4.31, 6.97], "N13": [6.75, 9.85, 6.01], "N14": [4.08, 11.04, 10.7], "N15": [3.14, 1.03, 8.37], "N16": [11.04, 7.17, 7.24], "N17": [11.23, 8.55, 4.75], "N18": [7.51, 11.49, 4.0], "N19": [1.23, 5.93, 2.29], "N20": [3.11, 2.29, 5.88], "O21": [8.53, 3.52, 9.01], "O22": [10.58, 6.41, 0.52], "O23": [11.06, 1.41, 7.45], "O24": [10.73, 4.4, 2.2], "O25": [3.9, 9.74, 8.29], "O26": [10.17, 6.84, 2.97], "O27": [8.75, 8.47, 7.62], "O28": [2.94, 11.08, 1.73], "O29": [3.9, 3.63, 8.17], "O30": [2.16, 3.85, 3.79], "O31": [10.66, 10.77, 3.22], "O32": [3.96, 5.94, 7.03], "O33": [4.07, 2.56, 1.99], "O34": [8.33, 3.08, 0.31], "O35": [1.47, 10.13, 3.6], "O36": [3.3, 7.2, 0.8], "O37": [1.34, 1.04, 10.48], "O38": [1.55, 10.59, 7.69], "O39": [4.62, 1.1, 4.02], "O40": [4.81, 9.13, 1.45], "O41": [5.85, 6.69, 0.59], "O42": [3.05, 4.59, 0.67], "O43": [1.83, 1.27, 3.64], "O44": [1.87, 7.54, 6.35], "O45": [5.56, 0.97, 6.52], "O46": [10.76, 10.06, 7.71], "O47": [6.25, 8.66, 4.02], "O48": [3.63, 11.07, 6.06], "O49": [3.56, 2.44, 10.71], "O50": [9.65, 4.41, 4.5], "O51": [1.16, 6.38, 10.83], "O52": [8.02, 4.45, 2.36], "O53": [11.61, 11.2, 5.51], "O54": [8.81, 10.16, 10.03], "O55": [7.75, 1.23, 9.98], "O56": [11.31, 10.87, 10.62], "O57": [6.25, 4.62, 7.84], "O58": [5.22, 0.18, 1.65], "O59": [1.4, 2.96, 7.97], "O60": [4.95, 8.57, 10.26], "O61": [7.26, 5.57, 10.06], "O62": [10.77, 5.58, 9.39], "O63": [6.6, 7.23, 6.44], "O64": [3.04, 6.22, 4.48], "O65": [4.67, 5.67, 9.63], "O66": [4.3, 8.2, 5.75], "O67": [10.1, 9.19, 1.02], "O68": [8.22, 11.56, 7.68], "O69": [10.29, 2.01, 10.48], "O70": [8.93, 7.15, 5.3], "Si71": [2.94, 1.07, 10.08], "Si72": [4.12, 3.39, 0.61], "Si73": [5.16, 1.51, 2.57], "Si74": [10.22, 0.91, 2.2], "Si75": [3.32, 6.95, 5.93], "Si76": [3.11, 10.95, 7.59], "Si77": [11.1, 5.98, 1.97], "Si78": [7.33, 9.91, 4.32], "Si79": [1.48, 0.11, 2.59], "Si80": [4.7, 5.01, 8.13], "Si81": [7.89, 1.13, 2.8], "Si82": [7.65, 4.85, 8.64], "Si83": [8.73, 2.47, 10.25], "Si84": [4.25, 1.02, 5.56], "Si85": [11.66, 11.25, 7.12], "Si86": [5.82, 5.58, 10.8], "Si87": [10.34, 5.67, 7.84], "Si88": [4.74, 7.85, 0.46], "Si89": [5.88, 8.44, 5.6], "Si90": [10.32, 8.54, 8.07], "Si91": [9.41, 10.02, 2.23], "Si92": [8.19, 7.19, 6.76], "Si93": [10.2, 9.68, 10.7], "Si94": [9.71, 7.88, 4.1], "Si95": [9.41, 3.85, 3.0], "Si96": [1.88, 2.52, 4.67], "Si97": [2.24, 5.98, 0.85], "Si98": [0.07, 2.6, 7.14], "Si99": [2.92, 2.53, 7.57], "Si100": [11.06, 4.46, 5.28], "Si101": [11.49, 0.99, 10.96], "Si102": [11.18, 6.78, 10.39], "Si103": [7.14, 3.5, 1.34], "Si104": [1.76, 5.41, 3.88], "Si105": [6.72, 11.09, 7.17], "Si106": [0.36, 7.08, 5.94], "Si107": [4.88, 10.02, 9.55], "Si108": [7.88, 11.23, 9.26], "Si109": [11.73, 10.12, 4.33], "Si110": [4.36, 10.63, 1.11], "Cl111": [6.73, 2.83, 4.47]}}, "gap_in_hse06_ev": 5.06, "gap_in_r2scan_ev": 4.09, "levels": [{"charges": "+1/0", "above_valence_edge_in_hse06_ev": 1.03, "below_conduction_edge_in_hse06_ev": 4.03, "above_valence_edge_in_r2scan_ev": 0.06, "notes_on_hse06": ["Here a carrier lies mainly on the film's atoms beyond the defect's first neighbours at charge +1 and 0, in a trap that the film has anyway or that the defect made."]}, {"charges": "0/−1", "above_valence_edge_in_hse06_ev": 1.44, "below_conduction_edge_in_hse06_ev": 3.63, "above_valence_edge_in_r2scan_ev": 0.85, "notes_on_hse06": ["Here a carrier lies mainly on the film's atoms beyond the defect's first neighbours at charge 0, in a trap that the film has anyway or that the defect made."]}], "states_in_hse06": [{"charge": "+1", "unpaired_electrons": 0, "carriers": "some trapped elsewhere in the film", "lowest_of_the_charges_tried_at_fermi_levels": "below 1.03 eV", "formation_energy_in_hse06_ev": -0.55, "formation_energy_in_r2scan_ev": 0.0, "correction_included_in_hse06_ev": 0.61, "bonds_of_the_added_Cl": "Si at 2.00 Å", "new_bonds_between_anions": ["N3–N18 at 1.55 Å"], "trapped_pairs": [{"what": "two holes, in a new bond", "mainly_on": [{"atom": "N3", "from_the_added_atom_angstrom": 4.4, "bonds": "N at 1.55, Si at 1.71, Si at 1.86 Å"}, {"atom": "N18", "from_the_added_atom_angstrom": 3.2, "bonds": "N at 1.55, Si at 1.73, Si at 1.75 Å"}]}], "unpaired_electrons_tried_in_either_method": [0, 2], "starts": {"HSE06": 2, "r²SCAN": 24}, "largest_force_ev_per_angstrom": 0.009, "relaxed_positions_of_atoms_that_moved_over_0.15_angstrom": {"N3": [8.71, 11.29, 2.03], "N8": [8.79, 8.91, 3.49], "N10": [-0.05, 0.55, 1.62], "N11": [6.58, 2.35, 2.57], "N13": [6.83, 10.0, 5.79], "N18": [7.98, 11.37, 3.4], "O24": [10.8, 4.38, 2.06], "O34": [8.23, 2.92, 0.37], "O39": [4.73, 0.99, 4.06], "O45": [5.44, 0.88, 6.59], "O47": [6.29, 8.72, 3.87], "O50": [9.75, 4.45, 4.39], "O63": [6.69, 7.35, 6.33], "O70": [9.05, 6.99, 5.34], "Si74": [10.03, 0.8, 2.31], "Si78": [7.47, 9.86, 4.15], "Si81": [7.77, 1.69, 3.57], "Si89": [5.94, 8.52, 5.46], "Si91": [9.5, 9.8, 2.28], "Si94": [9.82, 7.75, 4.16], "Cl111": [7.66, 2.35, 5.46]}}, {"charge": "0", "unpaired_electrons": 1, "carriers": "some trapped elsewhere in the film", "lowest_of_the_charges_tried_at_fermi_levels": "above 1.03 eV and below 1.44 eV", "formation_energy_in_hse06_ev": 0.48, "formation_energy_in_r2scan_ev": 0.05, "bonds_of_the_added_Cl": "Si at 2.04 Å", "atoms_with_most_spin": [{"atom": "N3", "spin": 0.54, "from_the_added_atom_angstrom": 4.9, "bonds": "Si at 1.69, Si at 1.73 Å"}, {"atom": "N18", "spin": 0.38, "from_the_added_atom_angstrom": 3.1, "bonds": "Si at 1.65, Si at 1.65 Å"}], "other_minima": [{"uncorrected_energy_over_this_in_hse06_ev": 0.75, "unpaired_electrons": 1, "carriers": "on or beside the defect"}], "unpaired_electrons_tried_in_either_method": [1], "starts": {"HSE06": 3, "r²SCAN": 24}, "largest_force_ev_per_angstrom": 0.021, "relaxed_positions_of_atoms_that_moved_over_0.15_angstrom": {"N3": [9.02, 11.47, 1.49], "N11": [6.62, 2.3, 2.54], "N18": [7.8, 11.37, 3.74], "O45": [5.46, 0.86, 6.58], "Si74": [10.07, 0.88, 2.18], "Si81": [7.79, 1.63, 3.59], "Cl111": [7.61, 2.54, 5.41]}}, {"charge": "−1", "unpaired_electrons": 0, "lowest_of_the_charges_tried_at_fermi_levels": "above 1.44 eV", "formation_energy_in_hse06_ev": 1.92, "formation_energy_in_r2scan_ev": 0.9, "correction_included_in_hse06_ev": 0.15, "bonds_of_the_added_Cl": "Si at 2.07 Å", "unpaired_electrons_tried_in_either_method": [0], "starts": {"HSE06": 1, "r²SCAN": 11}, "largest_force_ev_per_angstrom": 0.039, "relaxed_positions_of_atoms_that_moved_over_0.15_angstrom": {"N3": [9.18, 11.46, 1.32], "N11": [6.63, 2.29, 2.54], "N18": [7.68, 11.45, 3.97], "O45": [5.47, 0.85, 6.56], "O50": [9.75, 4.49, 4.42], "Si74": [10.04, 0.89, 2.12], "Si81": [7.78, 1.62, 3.66], "Cl111": [7.55, 2.75, 5.38]}}], "notes_on_the_results": {"warnings": ["HSE06 often shares a hole between two O in silica, as at five of our six sites of Al there, where spin resonance finds it on one."]}}